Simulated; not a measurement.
{"formula": "Ca2Pt3ZnGe4", "space_group": "P-4m2", "property": "relaxed structure and formation energy", "method": {"name": "r²SCAN", "program": "our DFT code", "known_error": "On alloys and other crystals with few anions or none in our tests, it missed measured formation enthalpies by 0.05 eV per atom and volumes by 1.5% on average. Its competing phases and elements may have used any of our builds. Put on one zero, their energies agreed within 0.13 meV per atom in nine of ten, but about one magnetic run in fifty ended in another state."}, "notes": ["A learned potential took the relaxation's first steps, and DFT finished it. No distortion of lower symmetry was looked for, except any that an order of spins or orbitals brings, so the crystal may be unstable against one.", "The values with spin–orbit coupling rest on a further run, with no atom moved. All the others leave it out. In our tests on six compounds, our DFT code and VASP differed by 0.01 eV per atom on average in the coupling's effect on the formation energy.", "The hull is built from a list of measured and predicted phases of these elements, in the same method. Most of those were relaxed by a learned potential and then loosely by DFT, which in a few left the potential's cell as it was.", "In our tests the cohesive energies of 22 transition metals missed by 0.4 eV per atom on average, and a compound carries its elements' errors in proportion.", "The states at the Fermi level are averaged over about 0.1 eV.", "A label such as Pt1 counts that element's sites, in the structure's order.", "The formation energy is relative to fcc Ca, fcc Pt, hcp Zn and diamond Ge.", "Our list of phases has no other structure of this formula, so none was compared."], "values": {"formation_energy_eV_per_atom": -0.735, "energy_above_hull_meV_per_atom": 26, "cohesive_energy_eV_per_atom": 4.55, "band_gap_eV": 0.0, "states_at_fermi_level_per_eV_per_atom": 0.39, "unenhanced_sommerfeld_coefficient_mJ_per_K2_per_mol_of_atoms": 0.92, "density_g_per_cm3": 9.02, "volume_Å3_per_atom": 18.8, "magnetic_order": "none", "formation_energy_with_spin_orbit_eV_per_atom": -0.723, "band_gap_with_spin_orbit_eV": 0.0, "states_at_fermi_level_with_spin_orbit_per_eV_per_atom": 0.39, "dimensions_of_bonding": 3, "is_polar": false, "nearest_neighbours_Å": {"Pt–Ge": 2.46, "Zn–Ge": 2.56, "Ca–Ge": 3.23}, "neighbours": {"Ca": "8 Ge (4 at 3.23 and 4 at 3.36 Å), 6 Pt (4 at 3.29 and 2 at 3.34 Å) and 2 Zn at 3.34 Å [1 more Ge at 3.97 Å]", "Pt1": "4 Ge at 2.56 Å, 4 Zn at 3.02 Å and 4 Ca at 3.34 Å", "Pt2": "5 Ge (1 at 2.46 and 4 at 2.49 Å) and 4 Ca at 3.29 Å", "Zn": "4 Ge at 2.56 Å, 4 Pt at 3.02 Å and 4 Ca at 3.34 Å", "Ge1 and Ge2": "4 Pt at 2.49 Å, 4 Ge at 3.02 Å and 4 Ca at 3.36 Å", "Ge3": "3 Pt (1 at 2.46 and 2 at 2.56 Å), 2 Zn at 2.56 Å and 4 Ca at 3.23 Å"}, "shortest_distances_of_other_pairs_Å": {"Pt–Pt": 3.97}, "lowest_mixture_of_other_formulas": [{"formula": "CaPtGe2", "space_group": "Immm", "share_of_atoms": 0.533, "formation_energy_eV_per_atom": -0.787, "structure_is_from": "the Materials Project"}, {"formula": "CaPt2Ge2", "space_group": "P2_1/c", "share_of_atoms": 0.333, "formation_energy_eV_per_atom": -0.848, "structure_is_from": "OQMD"}, {"formula": "PtZn3", "space_group": "I4/mmm", "share_of_atoms": 0.133, "formation_energy_eV_per_atom": -0.441, "structure_is_from": "the Materials Project"}], "energy_above_that_mixture_meV_per_atom": 26}, "structure": {"cell": {"a": 4.27, "c": 10.312}, "sites": [["Ca", "2g", 0, 0.5, 0.2485], ["Pt", "1a", 0, 0, 0], ["Pt", "2g", 0, 0.5, 0.6252], ["Zn", "1b", 0.5, 0.5, 0], ["Ge", "1c", 0.5, 0.5, 0.5], ["Ge", "1d", 0, 0, 0.5], ["Ge", "2g", 0, 0.5, 0.8637]], "relaxed_in": "r²SCAN", "before_relaxation": {"source": "a calculated one from the Alexandria database", "space_group": "P-4m2", "cell": {"a": 4.291, "c": 10.487}, "sites": [["Ca", "2g", 0, 0.5, 0.2477], ["Pt", "1a", 0, 0, 0], ["Pt", "2g", 0, 0.5, 0.6275], ["Zn", "1b", 0.5, 0.5, 0], ["Ge", "1c", 0.5, 0.5, 0.5], ["Ge", "1d", 0, 0, 0.5], ["Ge", "2g", 0, 0.5, 0.8635]]}}, "notes_on_the_results": {"notes": ["No lower state came from starting with parallel spins."]}, "run_times": {"relaxation_and_ground_state": ["The learned potential PET-MAD, first guess at the structure, which DFT may not use (10 atoms): 13 s on 4 vCPUs (Intel Xeon).", "Our DFT code, r²SCAN single point, 5 runs (10 atoms): from 14 s (192 k-points, light settings) to 26 s (486 k-points) on 4 vCPUs (AMD EPYC), summing to 1.7 min.", "Our DFT code, r²SCAN relaxation (10 atoms, 196 k-points, 5 steps): 28 s on 4 vCPUs (AMD EPYC).", "Our DFT code, r²SCAN relaxation (10 atoms, 486 k-points, 4 steps): 16 s on 16 vCPUs (AMD EPYC).", "Our DFT code, r²SCAN single point with band energies (10 atoms, 256 k-points, bands at 126 k-points): 18 s on 16 vCPUs (AMD EPYC).", "Our DFT code, r²SCAN single point with density of states (10 atoms, 147 k-points, 1,176-point k-mesh for the density of states): 32 s on 4 vCPUs (AMD EPYC).", "Our DFT code, r²SCAN+SOC single point with density of states (10 atoms, 147 k-points, 1,176-point k-mesh for the density of states): 45 s on 16 vCPUs (AMD EPYC).", "Together these used 33 vCPU-minutes."]}}